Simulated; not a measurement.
{"formula": "ZnAl2", "space_group": "Pnma", "property": "electric field gradients and quadrupole couplings", "method": {"name": "r²SCAN", "program": "dft", "known_error": "In our tests on 74 crystals, 83 quadrupole couplings of various elements lay typically 10% from the measured ones, and within 25% four times in five, though small ones can be far off."}, "notes": ["The gradients are for atoms at rest. Vzz is the tensor's principal value of largest size. A coupling is the size of eQVzz/h, for the isotope's tabulated quadrupole moment Q (Stone, IAEA, INDC(NDS)-0833, 2021). A site's number counts its element's sites in the structure's order."], "caution": "Some of these results are doubtful; see the notes after them.", "structure": {"cell": {"a": 5.606, "b": 3.972, "c": 8.395}, "sites": [["Zn", "4c", 0.1273, 0.25, 0.0839], ["Al", "4c", 0.121, 0.25, 0.7533], ["Al", "4c", 0.1267, 0.25, 0.4178]], "relaxed_in": "r²SCAN", "starting_structure": "a calculated one from the Alexandria database"}, "values": {"sites": {"Zn": {"Vzz_1e21_V_per_m2": -0.66, "asymmetry": 0.24, "isotope": "67Zn", "quadrupole_coupling_size_MHz": 1.93, "highest_NQR_line_MHz": 0.574}, "Al1": {"Vzz_1e21_V_per_m2": -0.63, "asymmetry": 0.16, "Vzz_axis": "at 53° to its shortest bond (to Zn)", "isotope": "27Al", "quadrupole_coupling_size_MHz": 2.22, "highest_NQR_line_MHz": 0.662}, "Al2": {"Vzz_1e21_V_per_m2": 0.47, "asymmetry": 0.4, "Vzz_axis": "at 47° to its shortest bond (to Zn)", "isotope": "27Al", "quadrupole_coupling_size_MHz": 1.67, "highest_NQR_line_MHz": 0.486}}}, "ground_state": {"method": "r²SCAN", "program": "dft", "energy_above_hull_meV_per_atom": 43, "magnetic_order": "none"}, "notes_on_the_results": {"notes": ["At Al1, a coarser mesh of k-points changes the gradient by 7%.", "At Al2, a coarser mesh of k-points changes the gradient by 9%.", "By Löwdin's projections, Al1's p orbital along the axis of Vzz holds 0.74 electrons, and the two across it 0.85 each on average; Al2's p orbital along the axis of Vzz holds 0.87 electrons, and the two across it 0.77 each on average. These counts move charge from anions to cations, so they compare only between sites with like neighbours, and to about 0.03 electron. In our tests an imbalance of under 0.2 electron followed the gradient poorly.", "At Zn, a coarser mesh of k-points may change the gradient by up to a quarter, or by 0.04 × 10²¹ V/m² where it is small.", "The remaining notes are on the crystal's structure and ground state.", "Another structure of this formula, one from the Materials Project in space group P-3m1, lies 17 meV per atom below the crystal."]}, "run_times": {"this_property": ["r²SCAN single point with electric field gradients, 2 runs (12 atoms): 7 s (960 k-points) and 8 s (490 k-points) on 16 vCPUs (Intel Xeon).", "r²SCAN single point (12 atoms, 480 k-points): 30 s on 4 vCPUs (Intel Xeon).", "Together these used 6.0 vCPU-minutes."]}}